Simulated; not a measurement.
{"property": "capture of carriers at a defect's level", "host": "Hf₀.₅Zr₀.₅O₂ in hafnia's polar orthorhombic form, with Hf and Zr in alternate (001) planes", "formula": "HfZrO4", "space_group": "Pc", "defect": "C on a site of O next to N on a site of O", "symbol": "C_O–N_O", "level": "(-1/-2)", "lies_on": "site 1 of O's 4 kinds (1 Hf and 2 Zr at a mean 2.11 Å in the crystal) and site 4 of O's 4 kinds (2 Hf and 2 Zr at a mean 2.19 Å in the crystal)", "method": "Every value is calculated by DFT, and not measured, in our plane-wave PAW DFT code. Each is under its method's name: the screened hybrid HSE06; DD-r²SCAN, which is r²SCAN with a share of 1/ε∞ = 0.205 of unscreened exact exchange; the middle-range hybrid HISS; or plain r²SCAN, whose gap is too narrow. The cell has 144 sites, on r²SCAN's lattice, with one mean-value k-point and smooth cutoffs centred on 510 eV (HSE06 and HISS) and 540 eV (DD-r²SCAN and r²SCAN). Each charge's start came from a search of many sites, shapes and spins in r²SCAN and HSE06, on an earlier build. HSE06 relaxed those starts. To find two states that a downhill path joins, one charge's structure is then given the other charge and relaxed. Each method relaxed both states at those spins, and followed each along the line through the minima, with closed shells kept unpolarised. Lower electronic states were searched for at both minima's structures, and not at the other points. The points take a looser SCF tolerance than the default, which moved a test's energy by under 0.2 meV. Where the carrier leaves its orbital on the defect, the difference of the two curves is extended as a straight line. Levels have Kumagai and Oba's correction (Phys. Rev. B 89, 195205), and count from that method's own band edges. The ions beyond the cell are added, as a second vibration that a point charge displaces, to the relaxation energies, Huang–Rhys factors, light, barriers and cross-sections. Cross-sections follow Alkauskas, Yan and Van de Walle (Phys. Rev. B 90, 075202), on each method's anharmonic curves. All take HSE06's electron–phonon coupling with the bands within 26 meV of the edge, uncorrected for the cell's charge, and a point charge's Sommerfeld factor at HSE06's harmonic mean mass. That analysis is by our own code. There is no spin–orbit coupling, dispersion term, vibrational entropy or narrowing of the gap by vibrations.", "lab_check": {"result": "This kind missed most of the marks that were set before it was compared with measurements. Only its levels passed. The figures are HSE06's, mostly for Si, Ge and GaN, and no gate oxide or silicon nitride was checked.", "levels": "Passed in HSE06 and DD-r²SCAN, and missed in the other two. 55 of 57 were found, and missed by 0.13 eV on average (10% of the gap), and by up to 0.67. DD-r²SCAN's missed by 0.13, HISS's by 0.18 and r²SCAN's by 0.28. Differences within a host missed by 0.14 eV, which is 90% of their mean size, though those over 0.2 eV had the right sign in 93% of pairs. The only three in oxides (Ga₂O₃ and ZnO) were all about 0.4 eV too shallow (34 to 71% of their depth). HSE06's gaps of GaN and AlN are 8% too narrow, and the other hybrids' 5 to 16% too wide. Oxides' gaps may be further off.", "relaxation_energies": "Missed. 20 were too large by 0.17 eV on average (53% of the measured mean), as an offset and not a factor, and the other hybrids' were larger still. In GaN about 0.07 eV of that comes from how the measured ones are defined. Changes within a host were good to 28%, and those over 0.1 eV had the right sign in 96% of pairs. Ten phonon energies were 37% too low, largely as they leave out the ions beyond the cell.", "light": "Missed. All 16 energies were too low, by 0.45 eV on average (17%; DD-r²SCAN's missed by 12% and HISS's by 11%) and by up to 1.3 in ZnO, though changes over 0.2 eV within a host all had the right sign. Ten widths in GaN were within 11% on average, but their order was unreliable.", "cross_sections": "Missed badly. 30 of 44 got a value. The 16 that release under three times their relaxation energy were off by a median factor of 10, and by up to 10⁵. The other 14 were off by a median factor of about 6,000, and by up to 10¹⁰ or more, nearly all too low, as were all 7 at attractive centres.", "barriers": "Missed. The cross-sections' own had a value for only 11, which missed by 0.02 eV on average, or as much as their size. Of the 16 classical barriers on the curves, 8 were under 0.1 eV, and the rest were 0.12 to 2.3 eV. So a high barrier or a small cross-section here doesn't show that the real capture is slow."}, "known_error": "A random sample, of 69 levels of 25 defects, was repeated in HSE06 in a cell about twice as large, at one k-point. In gaps over 2 eV the levels moved by 0.3% of the gap on average, the relaxation energies by 1.5% of their mean and the barriers by 5% of theirs. In narrower gaps those were 1.3%, 7% and 27%, the last mostly in a few cases. Cross-sections typically moved under twofold, but at worst by over 10⁵ (in Ge). By the later, fuller set of those repeats, about one in nine distances between the minima, and one in seven Huang–Rhys factors, moved by 10% or more. Searching 26 crossings in all coordinates changed their barriers by about 20% of their mean, and lowered 5 by over 0.1 eV. In a small cell, VASP's HSE06 repeated 172 sums of the two relaxation energies to 0.3% of their mean in the wider gaps, and to 0.5% in the narrower. In one more it ended in another electronic state, and was 55% higher. A barrier that rests on an extended curve is rough. Searching 61 defects again, with three times the random moves, found a lower state at 7 of their 183 stable charges (4%).", "definitions": "Q is the mass-weighted distance along the straight line from the higher charge's minimum (x = 0) to the lower's (x = 1). A charge's relaxation energy is its energy at the other's structure above its own minimum. Its phonon energy is from the cell's curvature along Q about that minimum, and its Huang–Rhys factor counts the phonons in its relaxation. A barrier on the curves is the least classical energy at which the two states meet, with the carrier at its band's edge. Tunnelling or a crossing off the line can make a real activation energy far lower, and a repulsive centre's field adds to it. Marcus's is (released − λ)²/4λ, for the mean relaxation energy λ, where the two are within twofold. A capture is inverted if it releases more than the final charge's relaxation energy. Light's energies are vertical ones, between the level and that band's edge. They're given where they lie in the gap and both charges keep the carrier on the defect, and don't show that it glows. A width is at half height, for a Gaussian. It takes one vibration along the line for all those in the cell, and so is narrower than they would give wherever soft and stiff ones both take part. A cross-section is for direct capture by many phonons alone, into one final structure, and is the coefficient over √(3kT/m), with the density-of-states mass. It leaves out capture through excited or hydrogen-like states, other vibrations, Auger capture and light, so a real one can be far larger. The carrier is taken to be in its band, though many oxides trap holes by themselves. A host's atom between the sites, with an empty site beside it, has sometimes just swung aside by about 1 Å, with its bonds whole. A small v is a vacancy.", "notes_with_values_in_HSE06_unless_they_name_another_method": ["In this host HSE06 traps a hole with no defect, about 0.35 eV from its band's edge. So a defect binds one only by as much as its level is deeper than that.", "Some of these results are doubtful; see the notes after them."], "band_gap_eV": {"HSE06": 5.62, "DD-r²SCAN": 6.33, "HISS": 6.49, "r²SCAN": 4.47}, "level_above_valence_band_eV": {"HSE06": 5.25, "DD-r²SCAN": 5.64, "HISS": 5.98, "r²SCAN": 4.42}, "distance_between_the_minima_u½Å": {"HSE06": 3.03, "DD-r²SCAN": 3.06, "HISS": 3.09, "r²SCAN": 2.78}, "longest_move_of_an_atom_Å": {"HSE06": 0.23, "DD-r²SCAN": 0.23, "HISS": 0.23, "r²SCAN": 0.2}, "part_of_each_relaxation_energy_from_ions_beyond_the_cell_eV": 0.29, "states": [{"charge": -1, "net_spin_μB": 0, "structure_in_HSE06": "One N lies 0.60 Å from a 4-fold site of O, with 1 C at 1.51 Å, 2 Hf at 2.07 to 2.89 Å, 2 Zr at 2.17 to 2.18 Å and 2 O at 2.50 to 2.62 Å. One C lies 0.90 Å from a 3-fold site of O, with 1 N at 1.51 Å, 4 Zr at 2.22 to 2.88 Å, 2 Hf at 2.31 to 2.89 Å and 4 O at 2.52 to 2.86 Å. Those two atoms are 1.51 Å apart.", "relaxation_energy_eV": {"HSE06": 1.05, "DD-r²SCAN": 1.1, "HISS": 1.15, "r²SCAN": 0.95}, "phonon_energy_meV": {"HSE06": 27, "DD-r²SCAN": 28, "HISS": 28, "r²SCAN": 28}, "Huang_Rhys_factor": {"HSE06": 31.0, "DD-r²SCAN": 33.0, "HISS": 34.0, "r²SCAN": 28.0}}, {"charge": -2, "net_spin_μB": 1, "structure_in_HSE06": "One N lies 0.49 Å from a 4-fold site of O, with 1 C at 1.51 Å, 2 Hf at 2.09 to 2.75 Å, 2 Zr at 2.16 Å and 2 O at 2.52 to 2.65 Å. One C lies 0.99 Å from a 3-fold site of O, with 1 N at 1.51 Å, 4 Zr at 2.22 to 2.81 Å, 1 Hf at 2.28 Å and 4 O at 2.51 to 2.86 Å. Those two atoms are 1.51 Å apart.", "relaxation_is_a_rough_one_from_an_extended_curve_in": "HSE06, DD-r²SCAN, HISS and r²SCAN", "relaxation_energy_eV": {"HSE06": 0.83, "DD-r²SCAN": 0.91, "HISS": 0.94, "r²SCAN": 0.77}, "phonon_energy_meV": {"HSE06": 24, "DD-r²SCAN": 25, "HISS": 25, "r²SCAN": 24}, "Huang_Rhys_factor": {"HSE06": 26.0, "DD-r²SCAN": 28.0, "HISS": 30.0, "r²SCAN": 24.0}}], "electron_capture": {"reaction": "C_O–N_O(-1) + e⁻ → C_O–N_O(-2)", "centre": "repulsive", "energy_released_eV": {"HSE06": 0.37, "DD-r²SCAN": 0.7, "HISS": 0.52, "r²SCAN": 0.04}, "barrier_rests_on_an_extended_curve_in": "DD-r²SCAN, HISS and r²SCAN", "barrier_on_the_curves_eV": {"HSE06": 0.08, "DD-r²SCAN": 0.01, "HISS": 0.06}, "Marcus's_barrier_eV": {"HSE06": 0.09, "DD-r²SCAN": 0.02, "HISS": 0.07, "r²SCAN": 0.19}, "absorbed_light_that_frees_the_carrier_eV": {"HSE06": 1.42, "DD-r²SCAN": 1.8, "HISS": 1.67, "r²SCAN": 0.99}, "direct_multiphonon_cross_section_at_300_K_cm²": {"HSE06": 2.3e-17, "DD-r²SCAN": 2.4e-16, "HISS": 5.1e-17, "r²SCAN": 2.1e-19}, "its_range_among_the_hybrids_in_decades": 1.0, "in_HSE06": {"coupling_eV_per_u½Å": 0.03, "coupling_taken_at": "C_O–N_O(-2)", "Sommerfeld_factor_at_300_K": 0.015, "coefficient_at_300_K_cm³_per_s": 2e-10, "cross_section_cm²": {"150 K": 2.9e-18, "450 K": 6.2e-17}, "its_activation_energy_near_300_K_eV": 0.07}}, "hole_capture": {"reaction": "C_O–N_O(-2) + h⁺ → C_O–N_O(-1)", "centre": "attractive", "energy_released_eV": {"HSE06": 5.25, "DD-r²SCAN": 5.64, "HISS": 5.98, "r²SCAN": 4.42}, "barrier_on_the_curves_eV": {"HSE06": "over 2.5", "DD-r²SCAN": "over 2.5", "HISS": "over 2.5", "r²SCAN": "over 2.5"}, "Marcus's_barrier_eV": {"HSE06": "over 2.5", "DD-r²SCAN": "over 2.5", "HISS": "over 2.5", "r²SCAN": "over 2.5"}, "emitted_light_eV": {"HSE06": 4.2, "DD-r²SCAN": 4.53, "HISS": 4.83, "r²SCAN": 3.47}, "its_width_at_0_K_eV": {"HSE06": 0.5, "DD-r²SCAN": 0.51, "HISS": 0.52, "r²SCAN": 0.49}, "doubts_on_the_cross_section": "In HSE06 the capture releases over three times its relaxation energy, where one vibration gives far too little, and other routes usually take over. An attractive centre often captures much faster through its hydrogen-like states.", "direct_multiphonon_cross_section_at_300_K_cm²": {"HSE06": "under 1e-24", "DD-r²SCAN": "under 1e-24", "HISS": "under 1e-24", "r²SCAN": "under 1e-24"}, "in_HSE06": {"coupling_eV_per_u½Å": 0.012, "coupling_taken_at": "C_O–N_O(-2)", "Sommerfeld_factor_at_300_K": 18.0}}, "agreement_between_methods": {"the_level_lies": {"in the gap's upper half": "HSE06, DD-r²SCAN, HISS and r²SCAN"}, "the_lower_barrier_on_the_curves_is": {"the electron's": "HSE06, DD-r²SCAN, HISS and r²SCAN"}, "the_electron's_capture_is": {"not inverted": "HSE06, DD-r²SCAN, HISS and r²SCAN"}, "the_hole's_capture_is": {"inverted": "HSE06, DD-r²SCAN, HISS and r²SCAN"}, "range_of_λ_among_the_hybrids_as_percent_of_its_mean": 10}, "atoms_in_HSE06": {"orbital_that_takes_the_carrier": "By Löwdin's projections at x = 0.5 and one k-point, which can make like atoms differ, it has 36% on Zr3 (mostly d) and 36% on Zr4 (mostly d), and 6% on the half of the atoms that is furthest from the defect.", "bonds_and_near_distances_that_change_most_Å_from_-1_to_-2": ["Zr3–Zr4 3.70 → 3.41", "Zr4–O5 2.334 → 2.582", "Zr4–O6 2.159 → 2.337", "Zr4–C1 2.395 → 2.255", "Hf3–N1 2.890 → 2.752", "Zr1–C1 2.687 → 2.600", "Hf2–C1 2.888 → 2.972"], "columns": "atom | place at x = 0, in Å from the defect's middle | move to x = 1, in Å | moments at x = 0 and 1, in μB | Bader charges likewise", "nearest_atoms": ["N1 | -0.51 -0.47 -0.31 | -0.07 -0.07 -0.05 | 0.00 0.02 | -1.51 -1.53", "C1 | 0.51 0.47 0.31 | -0.07 -0.08 -0.04 | 0.00 0.02 | -1.09 -1.14", "Hf1 | 0.62 0.05 -1.96 | 0.00 -0.03 -0.01 | 0.00 0.01 | 2.58 2.57", "Zr1 | 0.33 -2.18 0.72 | 0.00 0.01 0.00 | 0.00 0.00 | 2.64 2.63", "Zr2 | -2.31 0.12 0.76 | -0.01 -0.01 -0.01 | 0.00 0.01 | 2.68 2.67", "Zr3 | 0.22 2.62 0.76 | 0.03 -0.07 -0.02 | 0.00 0.36 | 2.55 2.34", "Zr4 | 2.82 -0.02 0.69 | -0.19 0.13 0.01 | 0.00 0.36 | 2.61 2.34", "O1 | -1.00 -0.98 2.08 | -0.01 0.00 0.01 | 0.00 0.00 | -1.38 -1.38", "O2 | 1.92 -1.40 -0.63 | -0.02 -0.03 -0.02 | 0.00 0.01 | -1.38 -1.39", "O3 | -1.68 1.94 0.08 | -0.02 -0.02 -0.02 | 0.00 0.01 | -1.35 -1.35", "Hf2 | 0.61 0.05 3.16 | -0.02 -0.02 0.06 | 0.00 0.01 | 2.75 2.75", "Hf3 | -2.06 -2.35 -1.85 | 0.01 0.02 0.01 | 0.00 0.00 | 2.75 2.75", "O4 | 2.33 1.06 2.50 | 0.01 -0.05 0.15 | 0.00 0.03 | -1.38 -1.39", "O5 | 4.51 -0.98 -0.59 | 0.03 -0.02 -0.04 | 0.00 0.00 | -1.38 -1.37", "O6 | 4.29 -0.95 1.97 | 0.01 0.02 -0.01 | 0.00 0.01 | -1.39 -1.39"]}, "curves_in_HSE06": {"columns": "x | Q in u½Å | the cell's energy in eV above its own minimum, of C_O–N_O(-1) | of C_O–N_O(-2). Brackets mark a point that the curve leaves out, as one charge's electrons are changing their state there or before it, and a dash one that wasn't obtained.", "points": ["-1.61 | -4.88 | 2.628 | –", "-1.22 | -3.70 | 1.423 | (1.856)", "-0.83 | -2.51 | 0.619 | (1.075)", "-0.42 | -1.27 | 0.151 | (0.626)", "0.00 | 0.00 | 0.000 | (0.466)", "0.25 | 0.76 | 0.050 | 0.312", "0.50 | 1.51 | 0.198 | 0.147", "0.75 | 2.27 | 0.437 | 0.038", "1.00 | 3.03 | 0.765 | 0.000", "1.48 | 4.48 | 1.641 | 0.156", "1.94 | 5.86 | 2.752 | 0.614", "2.40 | 7.26 | 4.135 | 1.409", "2.88 | 8.71 | 5.834 | 2.606"]}, "host_crystal": {"primitive_cell_Å": ["0.0000 5.0511 0.0000", "-0.0077 0.0000 5.0781", "5.2654 0.0000 -0.0080"], "supercell_matrix": [[-2, 1, -1], [1, -2, -1], [-1, -2, 1]], "nearest_image_Å": 12.5, "means_over_directions_in_r²SCAN": {"optical_permittivity": 4.88, "static_permittivity": 23.6, "mean_longitudinal_optical_phonon_meV": 83}, "masses_of_one_band_and_valley_in_HSE06": {"electron": {"density_of_states": 1.8, "harmonic_mean": 1.8}, "hole": {"density_of_states": 2.5, "harmonic_mean": 1.7}}}, "notes_on_the_results": {"notes_with_values_in_HSE06_unless_they_name_another_method": ["This C_O–N_O(-2) lies 0.96 eV above the lowest that was found at that charge, which lies on site 3 of O's 4 kinds (2 Hf and 2 Zr at a mean 2.19 Å in the crystal) and site 4 of O's 4 kinds (2 Hf and 2 Zr at a mean 2.19 Å in the crystal). The level between the two charges' lowest states, which needs a change of site, is at 4.29 eV from the valence band's edge.", "C_O–N_O(-2) is never the lowest charge (a negative U), by at least 0.50 eV: -1 and -3 are equal at 3.80 eV from the valence band's edge, though their lowest states and its own aren't all on one kind of site."]}, "run_times": ["HSE06 relaxation and search for lower electronic states in our DFT code, 4 runs (144 atoms): 29 to 42 s each on one H100.", "HSE06 in our DFT code: both charges' relaxations, the points of both curves, and the searches for lower electronic states (144 atoms): 215 s on one H100.", "HSE06 relaxation of the perfect supercell, and band edges in the primitive cell, in our DFT code (144 atoms): 24 s on one H200.", "HSE06 electron–phonon couplings with the band edges in our DFT code (144 atoms): 115 s on one H100.", "DD-r²SCAN in our DFT code: both charges' relaxations, the points of both curves, and the searches for lower electronic states (144 atoms): 261 s on one H100.", "DD-r²SCAN relaxation of the perfect supercell, and band edges in the primitive cell, in our DFT code (144 atoms): 24 s on one H200.", "HISS in our DFT code: both charges' relaxations, the points of both curves, and the searches for lower electronic states (144 atoms): 314 s on one H100.", "HISS relaxation of the perfect supercell, and band edges in the primitive cell, in our DFT code (144 atoms): 34 s on one H200.", "r²SCAN in our DFT code: both charges' relaxations, the points of both curves, and the searches for lower electronic states (144 atoms): 1,141 s on 32 vCPUs (AMD EPYC 9755).", "r²SCAN relaxation of the perfect supercell, and band edges in the primitive cell, in our DFT code (144 atoms): 17 s on 32 vCPUs (AMD EPYC)."]}